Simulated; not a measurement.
{"formula": "Ca2Ni9O13", "space_group": "C2/m", "property": "band gap", "method": {"name": "HSE06, without phonons or spin–orbit coupling", "program": "dft", "known_error": "In our tests HSE06 and r²SCAN disagreed on which magnets are half-metals, as on Co₂MnSi and Co₂FeSi, and we have no test of one spin's gap against measurement."}, "notes": ["HSE06 exaggerates a metal's splitting of the spins, and can make a half-metal of one that really has no such gap, or no moments.", "The calculation keeps the crystal's symmetry, so it could miss a gap that needs orbitals or charges to order, or atoms to pair.", "The remaining notes are on the crystal's structure and ground state.", "r²SCAN+U can choose the wrong magnetic order, or give one to a crystal that really has none."], "caution": "Some of these results are doubtful; see the notes after them.", "structure": {"cell": {"a": 9.73, "b": 3.001, "c": 16.265, "beta": 99.33}, "sites": [["Ca", "4i", 0.2769, 0, 0.2681], ["Ni", "2a", 0, 0, 0], ["Ni", "4i", 0.1486, 0, 0.5387], ["Ni", "4i", 0.2532, 0, 0.9218], ["Ni", "4i", 0.4445, 0, 0.621], ["Ni", "4i", 0.5012, 0, 0.8395], ["O", "2d", 0, 0.5, 0.5], ["O", "4i", 0.0816, 0, 0.6409], ["O", "4i", 0.1204, 0, 0.115], ["O", "4i", 0.1264, 0, 0.8201], ["O", "4i", 0.2053, 0, 0.4284], ["O", "4i", 0.3702, 0, 0.0359], ["O", "4i", 0.395, 0, 0.7292]], "relaxed_in": "r²SCAN+U (U = 2.4 eV on Ni)", "starting_structure": "a calculated one from the Materials Project"}, "values": {"band_gap_eV": 0.0, "gap_of_one_spin_eV": 3.5, "sizes_of_the_largest_moments_within_atomic_spheres_μB": {"Ni": 1.68, "O": 0.15}}, "ground_state": {"method": "r²SCAN+U", "program": "dft", "energy_above_hull_meV_per_atom": 53, "band_gap_eV": 0.0, "magnetic_order": "ferrimagnetic"}, "notes_on_the_results": {"notes": ["It is a half-metal in HSE06: the minority spin has a gap of 3.50 eV, with the Fermi level about 0.9 eV above the gap's lower edge.", "HSE06's state is the lower of two that were found with the d or f orbitals filled differently, by 2 meV per atom.", "In r²SCAN+U it is a half-metal too.", "The remaining notes are on the crystal's structure and ground state.", "The crystal comes out as a metal with its U, which suits insulators: a U favours moments, and an order of charges or orbitals that would open a gap can be missed."]}, "run_times": {"this_property": ["HSE06 single point with band energies (24 atoms, 90 k-points, bands at 13 k-points, spin-polarised): 33 min on 16 vCPUs (AMD EPYC).", "HSE06 single point with band energies (24 atoms, 90 k-points, bands at 13 k-points, spin-polarised): 15 min on 32 vCPUs (AMD EPYC).", "PBEsol+U single point, 2 runs (24 atoms, 15 k-points, spin-polarised): 10 to 11 s each on 4 vCPUs (AMD EPYC).", "PBEsol+U search for the lowest filling of the orbitals (24 atoms, 15 k-points, spin-polarised, light settings): 13 s on 4 vCPUs (AMD EPYC).", "Together these used 17 vCPU-hours."]}}